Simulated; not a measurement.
{"formula": "Y2CH2", "space_group": "P-3m1", "property": "Seebeck coefficient against doping and temperature", "of": {"carriers": "holes"}, "method": {"name": "Boltzmann equation at a constant relaxation time, on HSE06's bands with spin–orbit coupling, as our own script fitted them to its levels and r²SCAN's", "program": "The DFT code and BoltzTraP2 26.3.1", "known_error": "In our tests on five undoped semimetals at 300 K, it had the wrong sign in two, and missed the measured coefficients by 8 to 79 μV/K, while it gave another, Fe₂VAl, a false gap of about 1 eV. In later tests with the DFT code on ScAs and WSi₂, whose bands overlap by over 1 eV, it had the right signs, and missed their small coefficients by up to 7 μV/K. Our only test on a doped crystal whose bands overlap by over 0.1 eV in r²SCAN was Cu₃SbSe₄, which is really a semiconductor, and there it missed measured coefficients by up to 370 μV/K."}, "notes": ["BoltzTraP2 interpolated the bands from 505 k-points that symmetry leaves distinct, and misses further points near the edges by about 1 meV.", "Each mass is that of one parabolic band with as many holes and the same conductivity or Seebeck coefficient. Those are of the holes alone, and count the undoped crystal's own among them.", "The values without an axis are for grains of all orientations side by side.", "While one sign of carrier conducts, the coefficient depends on how the relaxation time changes with energy, and not on its length. The second set of values has scattering in proportion to the density of states, which in doped crystals missed measurements by more, nearly always falling short, and sometimes had the wrong sign. Among undoped semimetals it had the measured sign in CoSi, NbP, NbAs, TaAs and ScAs, but on r²SCAN's bands not in Fe₂VAl.", "Doping only moves the Fermi level in the static crystal's bands, which is crude at 10²¹ per cm³. Phonon drag and polarons are left out, and whether the crystal can be so doped or so heated isn't calculated."], "caution": "Some of these results are doubtful; see the notes after them.", "structure": {"cell": {"a": 3.665, "c": 6.007}, "sites": [["Y", "2d", "1/3", "2/3", 0.2245], ["C", "1a", 0, 0, 0], ["H", "2d", "1/3", "2/3", 0.6102]], "relaxed_in": "r²SCAN", "starting_structure": "a measured one, of the deuterated compound, from the Crystallography Open Database"}, "values": {"net_doping_per_cm3": [1e+18, 1e+19, 1e+20, 1e+21], "seebeck_coefficient_microvolt_per_K": {"300 K": [-32, -29, 11, null], "600 K": [-36, -33, 8, null], "900 K": [-36, -33, 2, null]}, "seebeck_coefficient_with_scattering_by_density_of_states_microvolt_per_K": {"300 K": [88, 89, 50, null], "600 K": [81, 79, 51, null], "900 K": [67, 66, 47, null]}, "seebeck_coefficient_by_axis_microvolt_per_K": {"a": {"300 K": [-27, -25, 13, null], "600 K": [-29, -26, 12, null], "900 K": [-27, -24, 8, null]}, "c": {"300 K": [-38, -35, 8, null], "600 K": [-46, -43, 2, null], "900 K": [-50, -47, -8, null]}}, "conductivity_over_relaxation_time_1e18_per_ohm_m_s": {"300 K": [13, 13, 12, null], "600 K": [15, 15, 15, null], "900 K": [18, 18, 18, null]}, "conductivity_over_relaxation_time_by_axis_1e18_per_ohm_m_s": {"a": {"300 K": [11, 11, 11, null], "600 K": [13, 13, 13, null], "900 K": [16, 16, 16, null]}, "c": {"300 K": [16, 16, 15, null], "600 K": [19, 19, 18, null], "900 K": [23, 22, 22, null]}}, "undoped_seebeck_coefficient_microvolt_per_K": {"300 K": -32, "600 K": -37, "900 K": -37}, "undoped_seebeck_coefficient_with_scattering_by_density_of_states_microvolt_per_K": {"300 K": 88, "600 K": 81, "900 K": 67}, "undoped_seebeck_coefficient_by_axis_microvolt_per_K": {"a": {"300 K": -28, "600 K": -29, "900 K": -27}, "c": {"300 K": -38, "600 K": -47, "900 K": -50}}, "undoped_conductivity_over_relaxation_time_1e18_per_ohm_m_s": {"300 K": 13, "600 K": 15, "900 K": 18}, "undoped_conductivity_over_relaxation_time_by_axis_1e18_per_ohm_m_s": {"a": {"300 K": 11, "600 K": 13, "900 K": 16}, "c": {"300 K": 16, "600 K": 19, "900 K": 23}}, "undoped_carriers_of_each_sign_per_cm3": {"300 K": 7.8e+19, "600 K": 9.7e+19, "900 K": 1.2e+20}, "fermi_level_below_the_valence_band_top_eV": {"300 K": [0.29, 0.3, 0.36, null], "600 K": [0.32, 0.33, 0.39, null], "900 K": [0.36, 0.36, 0.42, null]}, "conductivity_mass_in_electron_masses": {"300 K": [0.26, 0.26, 0.27, null], "600 K": [0.27, 0.27, 0.29, null], "900 K": [0.29, 0.29, 0.31, null]}, "seebeck_mass_in_electron_masses": {"300 K": [0.22, 0.22, 0.23, null], "600 K": [0.22, 0.23, 0.23, null], "900 K": [0.23, 0.23, 0.23, null]}, "highest_power_factor_over_relaxation_time_1e10_W_per_m_K2_s": {"300 K": 0.74, "600 K": 2.5, "900 K": 4.9}, "doping_at_that_power_factor_per_cm3": {"300 K": 2e+20, "600 K": 5e+20, "900 K": 5e+20}, "seebeck_coefficient_at_that_power_factor_microvolt_per_K": {"300 K": 22, "600 K": 27, "900 K": 39}, "overlap_of_these_bands_eV": 0.33}, "ground_state": {"method": "r²SCAN", "program": "dft", "energy_above_hull_meV_per_atom": 0, "magnetic_order": "none"}, "notes_on_the_results": {"notes": ["The bands are r²SCAN's, corrected by a fit to HSE06's own levels at 72 k-points. Near the edges the fit misses a point that is left out of it by about 4 meV, on average.", "The bands have an overlap of 0.33 eV, against an overlap of 0.57 eV in r²SCAN with spin–orbit coupling. A narrow gap or an overlap can change much with the method, and these results with it.", "Within 0.3 eV of their top, the valence bands have maxima at Γ (one valley).", "If the real crystal has a gap, even HSE06 may leave it too narrow or closed, since the structure was relaxed without one, which can move the bonds that set it.", "The undoped crystal's own electrons and holes change the coefficient by 10 μV/K or more up to 10²⁰ per cm³ at 300 K, up to 10²⁰ at 600 K and up to 10²⁰ at 900 K, and the second set's often at heavier doping and lower temperature too. Those values, of which some even have their sign reversed, hang on the overlap, and on giving electrons and holes the same relaxation time.", "The undoped values hang on the overlap, and the coefficient above all on the assumption that electrons and holes have the same relaxation time. At 300, 600 and 900 K the two sets disagree even in its sign, so the bands alone don't settle it.", "A null Seebeck coefficient at one doping is where the Fermi level would lie over 0.5 eV beyond the overlap, which wasn't calculated.", "The highest power factor is sought among the dopings of 10¹⁷ to 10²¹ per cm³ that give the coefficient the carriers' own sign, and leave the Fermi level within 0.5 eV of the overlap. At 300, 600 and 900 K its coefficient is under 100 μV/K in size, so the carriers' own conduction of heat would leave a poor thermoelectric."]}, "run_times": {"this_property": ["r²SCAN+SOC single point with band energies, 6 runs (5 atoms, 847 k-points): from 8 s (bands at 72 k-points) to 12 s (bands at 265 k-points) on 16 vCPUs (Intel Xeon), summing to 60 s.", "Gaussian-process model of a hybrid's correction to the bands, 3 runs: 1 to 2 s each on 4 vCPUs (AMD EPYC), summing to 5 s.", "HSE06+SOC single point with band energies, 2 runs (5 atoms, 144 k-points, light settings): 50 s (bands at 28 k-points) and 54 s (bands at 20 k-points) on 16 vCPUs (Intel Xeon).", "BoltzTraP2, band interpolation and Boltzmann transport (5 atoms, 4 bands, 505 irreducible k-points): 8 s on 4 vCPUs (AMD EPYC).", "BoltzTraP2, band interpolation and search for valleys (5 atoms, 4 bands, 505 irreducible k-points): 7 s on 4 vCPUs (AMD EPYC).", "Together these used 45 vCPU-minutes."]}}